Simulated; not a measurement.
{"formula": "Ba2NiTaO6", "space_group": "Fm-3m", "property": "relaxed structure and formation energy", "method": {"name": "r²SCAN+U (U = 2.4 eV on Ni)", "program": "dft", "known_error": "On oxides and halides with a U in our tests, it missed measured formation enthalpies by 0.03 eV per atom and volumes by 1% on average. Its competing phases and elements may have used any of our builds. Put on one zero, their energies agreed within 0.13 meV per atom in nine of ten, but about one magnetic run in fifty ended in another state."}, "notes": ["A learned potential took the relaxation's first steps, and DFT finished it. No distortion of lower symmetry was looked for, except any that an order of spins or orbitals brings, so the crystal may be unstable against one.", "The values with spin–orbit coupling rest on a further run, with no atom moved and the spins started along c. All the others leave it out.", "The hull is built from a list of measured and predicted phases of these elements, in the same method. Most of those were relaxed by a learned potential and then loosely by DFT, which in a few left the potential's cell as it was.", "The energies of the metals with a U, and of O₂, F₂ and Cl₂, each have a shift that is fitted to measured formation enthalpies.", "The states at the Fermi level are averaged over about 0.1 eV.", "The formation energy is relative to bcc Ba, Ni's fitted energy, bcc Ta and O₂'s fitted energy.", "Our list of phases has no other structure of this formula, so none was compared.", "r²SCAN+U can choose the wrong magnetic order, or give one to a crystal that really has none."], "caution": "Some of these results are doubtful; see the notes after them.", "structure": {"cell": {"a": 8.064}, "sites": [["Ba", "8c", 0.25, 0.25, 0.25], ["Ni", "4a", 0, 0, 0], ["Ta", "4b", 0.5, 0.5, 0.5], ["O", "24e", 0.2533, 0, 0]], "relaxed_in": "r²SCAN+U (U = 2.4 eV on Ni)", "before_relaxation": {"source": "a calculated one from the Open Quantum Materials Database", "space_group": "I4/mmm", "cell": {"a": 5.701, "c": 8.228}, "sites": [["Ba", "4d", 0, 0.5, 0.25], ["Ni", "2a", 0, 0, 0], ["Ta", "2b", 0, 0, 0.5], ["O", "4e", 0, 0, 0.2569], ["O", "8h", 0.2528, 0.2528, 0]]}}, "values": {"formation_energy_eV_per_atom": -2.759, "energy_above_hull_meV_per_atom": 68, "band_gap_eV": 0.0, "states_at_fermi_level_per_eV_per_atom": 0.17, "unenhanced_sommerfeld_coefficient_mJ_per_K2_per_mol_of_atoms": 0.41, "density_g_per_cm3": 7.73, "volume_Å3_per_atom": 13.11, "magnetic_order": "ferromagnetic", "kind_of_order_is_decided_in_this_method": true, "net_moment_μB_per_formula_unit": 1.0, "formation_energy_with_spin_orbit_eV_per_atom": -2.758, "band_gap_with_spin_orbit_eV": 0.0, "states_at_fermi_level_with_spin_orbit_per_eV_per_atom": 0.17, "dimensions_of_bonding": 3, "is_polar": false, "nearest_neighbours_Å": {"Ta–O": 1.99, "Ni–O": 2.04, "Ba–O": 2.85}, "neighbours": {"Ba": "12 O at 2.85 Å [BaO₁₂ cuboctahedron]", "Ni": "6 O at 2.04 Å [NiO₆ octahedron]", "Ta": "6 O at 1.99 Å [TaO₆ octahedron]", "O": "1 Ta at 1.99 Å, 1 Ni at 2.04 Å (Ta–O–Ni 180°) and 4 Ba at 2.85 Å"}, "shortest_distances_of_other_pairs_Å": {"Ba–Ni": 3.49, "Ba–Ta": 3.49}, "lowest_mixture_of_other_formulas": [{"formula": "Ba3NiTa2O9", "space_group": "P-3m1", "share_of_atoms": 0.75, "formation_energy_eV_per_atom": -3.144}, {"formula": "BaNiO3", "space_group": "P6_3/mmc", "share_of_atoms": 0.25, "formation_energy_eV_per_atom": -1.875, "structure_is_from": "the Materials Project"}], "energy_above_that_mixture_meV_per_atom": 68}, "notes_on_the_results": {"notes": ["The crystal's relaxation began in space group I4/mmm with 10 atoms in the primitive cell, and ended within 0.03 Å of the higher symmetry of space group Fm-3m.", "Through its 12 O, Ba shares faces with 6 Ba, 4 Ni and 4 Ta, and corners with 12 Ba. Through its 6 O, Ni shares faces with 8 Ba, and corners with 6 Ta. Through its 6 O, Ta shares faces with 8 Ba, and corners with 6 Ni.", "The starting structure's symmetry leaves electrons in a partly filled degenerate level, so strains that split it were tried too, and led to this state. The crystal then relaxed back to that symmetry, or nearly.", "Occupations of the d shells' natural orbitals, out of 1 for each spin, with U = 2.4 eV on Ni: Ni, majority 1.00 × 3, 0.90 × 2 and minority 1.00 × 3, 0.19 × 2.", "The electrons with a U may settle in several states, and this is the lowest that a search found in this cell.", "Its electrons could fill whole bands, but these overlap the next by at least 0.81 eV.", "The crystal comes out as a metal with its U, which suits insulators: a U favours moments, and an order of charges or orbitals that would open a gap can be missed."]}, "run_times": {"relaxation_and_ground_state": ["The learned potential PET-OMat, first guess at the structure, which DFT may not use (10 atoms): 9 s on 4 vCPUs (Intel Xeon).", "r²SCAN+U single point, 12 runs: from 7 s (10 atoms, 192 k-points, light settings) to 22 s (20 atoms, 96 k-points, spin-polarised, light settings) on 4 vCPUs (AMD EPYC), summing to 2.5 min.", "r²SCAN+U single point, 3 runs (spin-polarised): from 13 s (20 atoms, 108 k-points, light settings) to 32 s (40 atoms, 64 k-points, light settings) on 16 vCPUs (AMD EPYC), summing to 64 s.", "r²SCAN+U search for the lowest filling of the orbitals, 2 runs (10 atoms, spin-polarised, light settings): 8 s (3×3×3 k-mesh) and 22 s (16 k-points) on 4 vCPUs (AMD EPYC).", "r²SCAN+U relaxation, 6 runs (spin-polarised): from 16 s (10 atoms, 7×7×7 k-mesh, 6 steps) to 25 s (10 atoms, 9×9×9 k-mesh, 4 steps) on 16 vCPUs (AMD EPYC), summing to 2.0 min.", "r²SCAN+U single point with band energies, 2 runs (10 atoms, 9×9×9 k-mesh, spin-polarised): 16 s (bands at 4 k-points) and 27 s (bands at 280 k-points) on 16 vCPUs (AMD EPYC).", "r²SCAN+U single point with density of states (10 atoms, 5×5×5 k-mesh, 10×10×10 k-mesh for the density of states, spin-polarised): 18 s on 16 vCPUs (AMD EPYC).", "r²SCAN+U+SOC single point with density of states (10 atoms, 5×5×5 k-mesh, 10×10×10 k-mesh for the density of states): 30 s on 16 vCPUs (AMD EPYC).", "Together these used 87 vCPU-minutes."]}}